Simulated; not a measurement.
{"formula": "Rb2ZrCl4F2", "space_group": "C2/m", "property": "spin–orbit splittings at the band edges", "method": {"name": "r²SCAN with spin–orbit coupling", "program": "dft", "known_error": "In our tests on 11 semiconductors with no atom heavier than tellurium, r²SCAN's split-off energies were typically 5% under the measured ones (in Carrier and Wei, arXiv:cond-mat/0403409), while its gaps are usually too narrow, and its spin splittings have had only one test against measurement (Sakano et al., arXiv:1205.3005)."}, "notes": ["The bands, and so the gap, were made self-consistent with spin–orbit coupling, with no atom moved.", "The crystal has an inversion, which with time reversal keeps every level twofold, so no band's spins are split.", "Coordinates of k are in the reciprocal axes of the conventional cell.", "The remaining notes are on the crystal's structure and ground state.", "The gap of a halide in r²SCAN+rVV10 is typically 25 to 35% too narrow, by our tests."], "structure": {"cell": {"a": 11.298, "b": 7.149, "c": 5.587, "beta": 100.84}, "sites": [["Rb", "4i", 0.3326, 0, 0.6758], ["Zr", "2a", 0, 0, 0], ["Cl", "8j", 0.0998, 0.2497, 0.7976], ["F", "4i", 0.1395, 0, 0.2735]], "relaxed_in": "r²SCAN+rVV10", "starting_structure": "a calculated one, made by putting other elements into a structure from the Materials Project or the Crystallography Open Database and relaxing it with the learned potential PET-OMat"}, "values": {"r²SCAN_gap_without_the_coupling_eV": 4.16, "r²SCAN_gap_with_the_coupling_eV": 4.16, "valence_top_at": "zone-boundary point k = (0, 0, 0.5)", "conduction_bottom_at": "Γ", "valence_spin_splitting_meV": 0, "valence_spin_splitting_coefficient_α_eV_Å": 0, "conduction_spin_splitting_meV": 0, "conduction_spin_splitting_coefficient_α_eV_Å": 0}, "ground_state": {"method": "r²SCAN+rVV10", "program": "dft", "energy_above_hull_meV_per_atom": 24, "magnetic_order": "none"}, "notes_on_the_results": {"notes": ["Without the coupling, neither edge is a threefold level that lies clear of the other bands, so no split-off energy is given."]}, "run_times": {"this_property": ["r²SCAN single point, 2 runs (9 atoms): 6 s (48 k-points) and 10 s (192 k-points) on 4 vCPUs (Intel Xeon).", "r²SCAN single point with band energies, 3 runs (9 atoms, 48 k-points): from 7 s (bands at 15 k-points) to 13 s (bands at 97 k-points) on 4 vCPUs (Intel Xeon), summing to 32 s.", "r²SCAN+SOC single point with band energies (9 atoms, 48 k-points, with a search for the band edges over many further k-points): 10 s on 16 vCPUs (Intel Xeon).", "Together these used 5.9 vCPU-minutes."]}}